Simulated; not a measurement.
{"material": "amorphous SiO₂/largely crystalline HfO₂ with an oxide layer of 50% Sr and 50% Ti", "family": "dipole layers between amorphous silica and largely crystalline hafnia", "design": {"dopant": "Sr", "codopant": "Ti", "share": 50}, "added_cations_1e14_per_cm2": {"Sr": 3.63, "Ti": 3.63}, "method": "Learned potentials made this structure. NEP89 quenched the two films, and PET-MAD relaxed them, and then, with every mass set to 25 u, melted the middle of the stack at 5000 K, held it at 3200 K for 4.5 ps, cooled it to 1400 K in 9 ps and then to 100 K, and relaxed it. r²SCAN at 500 eV (PAW, Γ point, dipole correction) then relaxed it for up to 12 steps, towards 0.12 eV/Å. Atoms tagged 0 stayed where the potentials put them, and those tagged 2 moved as one body. The undoped stacks' and crystalline oxides' values were calculated beforehand in the DFT code, with the same PAW files. A threshold shift is the vacuum step of a blank, which is the same stack with a layer of HfO₂, less this stack's.", "check_against_measurements": "This method missed its check: for six elements, differences between mean shifts were 0.32 V off, where 0.25 was allowed and predicting no change gives 0.44. That supports a large change's direction, and not its size. The other quantities are unchecked. Measured with Sr alone, in other stacks: the most negative of five caps of unknown dose (Kirsch et al., Applied Physics Letters, 2008), whose shifts were 0.25 to 0.6 V in size (Sivasubramani et al., VLSI Symposium 2007). Measured with Ti alone, in other stacks: about +0.25 V for 1 nm of its oxide (Maeng et al., Applied Physics Letters 96, 082905, 2010).", "limits": "There is no silicon channel, gate metal or fixed charge, and the layer was put at the interface by hand. The potentials have no explicit long-range electrostatics. PET-MAD's energies favour large dipoles more than r²SCAN's do, so it probably exaggerates differences between layers. The slab's free faces can set its gap. The melt's height is fixed by an assumed volume for each oxide, which the added thickness mostly repeats.", "note": "This is one small glass. Its step scatters from glass to glass by 0.6 to 1.2 V, depending on the layer, so only the mean of many is a prediction. A state's shares are as the DFT code divides it among the atoms, and another division would give other shares.", "zero_of_the_shifts": "The blank only adds HfO₂ to HfO₂, which should shift nothing, yet its vacuum step lies 0.26 ± 0.05 V from that of the stack with no layer, for an unknown cause. So the zero of these shifts is unsure by about that much, and those from the blank were mostly more negative than the measured ones.", "threshold_shift_of_all_cells_V": {"mean": -0.597, "standard_error": 0.075, "cells": 128, "mean_from_the_stack_with_no_layer": -0.332}, "r2SCAN": {"vacuum_step_hafnia_less_silica_eV": -0.858, "slab_gap_eV": 2.885, "highest_filled_state_shares": {"O": 0.93, "Si": 0.05, "Hf": 0.0, "Ti": 0.0, "Sr": 0.01}, "lowest_empty_state_shares": {"O": 0.21, "Si": 0.02, "Hf": 0.02, "Ti": 0.76, "Sr": 0.0}, "threshold_shift_V": -0.408, "largest_force_left_eV_per_angstrom": 0.065, "dopants": {"Sr": {"effective_coordination_number": 5.98, "oxygen_bond_angstrom": 2.559, "share_of_its_oxygens_on_Si": 0.57, "share_of_its_oxygens_on_Hf": 0.43}, "Ti": {"effective_coordination_number": 4.25, "oxygen_bond_angstrom": 1.858, "share_of_its_oxygens_on_Si": 0.41, "share_of_its_oxygens_on_Hf": 0.53}}, "Si_O_Si_bridges": 41, "oxygens_on_one_Si": 14, "O_O_bonds": 0}, "structure_from_the_learned_potentials": {"cell_angstrom": [10.5, 10.5, 29.0], "elements": "O O Si O O O O O O Si Si O Si Si Si O O O Si O O O Si O O O Si Si O O Si O O O Si O Si O O Si O O O O O Si O Si O Si Si O O Si Si Si O O O O O Si O O O O Si Si O O O O Hf O O Hf Hf O O Hf O O O Hf O O O O O O O O O Hf O O O Hf Hf O O Hf O Hf O O Hf O Hf O Hf O O O Hf O Hf Hf O O O O O Hf Hf O Hf Hf Hf Hf O O O O O O Hf O O O O Hf O O Ti Ti O O O Ti Sr O O Sr O O Sr O O O Sr O O Ti", "tags": "01111011100000101111101111100001011011100010001001100011011011101101010121122121111122211211222211222111122221212111122222112112111111221122222211111111111111111111", "positions_angstrom": [[4.499, 5.243, 8.08], [1.827, 2.435, 9.796], [5.238, 3.016, 13.555], [5.904, 6.433, 12.983], [3.707, 6.418, 14.638], [5.368, 9.921, 7.91], [5.3, 6.402, 10.324], [8.744, 0.562, 10.067], [3.824, 9.501, 12.466], [0.792, 3.009, 8.73], [7.914, 2.068, 6.456], [8.447, 5.785, 8.589], [2.76, 0.124, 5.716], [0.438, 2.083, 5.946], [8.689, 6.746, 9.9], [2.792, 8.955, 5.302], [1.818, 5.045, 12.957], [10.234, 6.652, 10.546], [0.54, 7.94, 11.247], [7.767, 6.293, 11.187], [2.147, 8.042, 11.144], [0.823, 3.657, 5.561], [2.972, 9.498, 11.145], [6.057, 1.204, 9.899], [10.495, 9.253, 10.503], [7.893, 2.791, 11.092], [1.535, 1.775, 11.261], [3.788, 9.513, 8.103], [1.086, 4.467, 8.012], [6.609, 2.054, 5.451], [2.963, 7.455, 6.133], [1.937, 0.251, 11.336], [4.731, 3.863, 5.826], [5.661, 2.174, 12.205], [4.665, 5.062, 9.713], [4.02, 1.155, 5.297], [2.959, 4.227, 12.116], [0.17, 7.967, 12.831], [8.345, 8.335, 9.675], [8.201, 5.135, 7.132], [9.337, 1.757, 5.703], [6.716, 5.608, 6.563], [10.437, 1.922, 11.631], [8.079, 3.522, 7.16], [2.84, 0.066, 7.335], [6.01, 0.874, 8.325], [5.678, 3.818, 10.033], [5.057, 2.26, 5.984], [9.622, 5.495, 6.362], [9.216, 2.038, 10.548], [6.314, 2.544, 10.773], [3.342, 8.028, 7.61], [1.396, 0.926, 5.256], [5.08, 5.308, 6.551], [1.176, 0.064, 16.139], [6.258, 7.036, 11.495], [7.493, 1.018, 7.647], [2.109, 1.341, 15.944], [0.453, 7.716, 17.923], [1.676, 6.366, 6.15], [3.304, 4.75, 10.605], [5.321, 6.792, 14.469], [9.817, 3.022, 9.412], [4.261, 6.503, 5.752], [3.604, 9.649, 9.688], [6.63, 3.517, 14.246], [0.707, 5.04, 6.499], [8.908, 9.558, 10.646], [0.707, 1.94, 7.528], [2.452, 2.69, 12.198], [5.08, 1.998, 7.596], [6.29, 8.586, 11.449], [9.095, 4.673, 22.206], [5.581, 10.122, 20.081], [5.83, 2.028, 19.371], [3.843, 2.086, 23.311], [7.343, 2.087, 23.313], [8.133, 10.49, 14.769], [5.592, 6.035, 23.686], [2.117, 8.893, 18.283], [2.065, 10.452, 19.893], [5.818, 7.414, 19.466], [2.072, 7.59, 19.943], [9.672, 6.769, 16.584], [0.339, 8.809, 21.93], [9.096, 3.231, 23.735], [3.843, 8.808, 21.927], [5.604, 4.979, 20.148], [9.087, 4.796, 19.981], [3.847, 6.087, 21.727], [9.118, 7.373, 20.092], [8.604, 9.603, 12.259], [7.337, 8.807, 21.928], [9.088, 9.921, 22.213], [7.341, 6.089, 21.727], [9.088, 0.787, 23.685], [5.403, 3.287, 16.599], [0.315, 6.495, 19.67], [5.591, 9.925, 22.216], [7.348, 3.558, 21.919], [2.092, 3.228, 23.729], [0.132, 0.895, 19.505], [3.484, 2.567, 18.424], [5.352, 3.804, 18.542], [9.076, 7.85, 14.938], [0.343, 6.089, 21.726], [5.596, 4.675, 22.204], [5.592, 0.79, 23.692], [0.34, 7.332, 23.316], [8.081, 7.063, 17.671], [3.842, 7.333, 23.316], [5.76, 0.604, 15.998], [9.087, 8.477, 23.74], [6.117, 5.871, 15.565], [9.15, 3.669, 18.264], [3.859, 0.045, 17.815], [7.514, 6.359, 19.537], [0.341, 2.085, 23.31], [2.091, 6.033, 23.682], [3.845, 3.557, 21.917], [2.091, 0.786, 23.683], [0.339, 0.838, 21.726], [0.132, 5.172, 17.884], [7.374, 0.605, 19.628], [7.338, 7.332, 23.317], [1.927, 4.935, 20.001], [2.021, 4.061, 18.16], [2.091, 9.92, 22.211], [4.052, 1.693, 16.346], [3.983, 6.6, 19.618], [3.836, 5.145, 18.23], [9.146, 10.16, 20.102], [0.577, 2.685, 18.6], [7.605, 10.406, 17.757], [3.849, 0.838, 21.728], [2.091, 8.476, 23.738], [4.051, 0.876, 19.573], [8.81, 2.054, 19.403], [7.339, 0.838, 21.729], [0.343, 3.558, 21.915], [5.588, 8.48, 23.745], [2.095, 4.672, 22.204], [9.092, 6.035, 23.684], [5.594, 3.233, 23.73], [7.045, 4.326, 15.884], [7.504, 0.893, 16.244], [4.336, 2.003, 14.385], [0.295, 10.255, 14.787], [2.075, 9.212, 16.248], [9.384, 9.354, 13.986], [5.816, 8.622, 17.233], [4.3, 4.251, 13.046], [3.686, 7.801, 18.004], [2.42, 8.442, 14.054], [0.872, 6.283, 15.208], [7.225, 4.58, 18.054], [5.99, 10.123, 13.187], [2.387, 4.069, 16.135], [8.765, 5.046, 15.734], [8.183, 2.573, 16.657], [9.538, 5.811, 13.313], [5.41, 8.342, 14.816], [0.473, 0.071, 17.65], [2.27, 5.287, 14.824]]}, "structure_after_r2SCAN": {"cell_angstrom": [10.5, 10.5, 29.0], "elements": "O O Si O O O O O O Si Si O Si Si Si O O O Si O O O Si O O O Si Si O O Si O O O Si O Si O O Si O O O O O Si O Si O Si Si O O Si Si Si O O O O O Si O O O O Si Si O O O O Hf O O Hf Hf O O Hf O O O Hf O O O O O O O O O Hf O O O Hf Hf O O Hf O Hf O O Hf O Hf O Hf O O O Hf O Hf Hf O O O O O Hf Hf O Hf Hf Hf Hf O O O O O O Hf O O O O Hf O O Ti Ti O O O Ti Sr O O Sr O O Sr O O O Sr O O Ti", "tags": "01111011100000101111101111100001011011100010001001100011011011101101010121122121111122211211222211222111122221212111122222112112111111221122222211111111111111111111", "positions_angstrom": [[4.499, 5.243, 8.08], [1.817, 2.39, 9.78], [5.237, 2.992, 13.49], [5.996, 6.312, 13.004], [3.732, 6.341, 14.546], [5.368, 9.921, 7.91], [5.307, 6.325, 10.37], [8.813, 0.559, 9.962], [3.813, 9.473, 12.451], [0.792, 3.009, 8.73], [7.914, 2.068, 6.456], [8.447, 5.785, 8.589], [2.76, 0.124, 5.716], [0.438, 2.083, 5.946], [8.695, 6.743, 9.878], [2.792, 8.955, 5.302], [1.811, 5.004, 12.851], [10.249, 6.626, 10.479], [0.56, 7.913, 11.158], [7.803, 6.258, 11.169], [2.168, 8.003, 11.084], [0.823, 3.657, 5.561], [2.969, 9.472, 11.128], [6.075, 1.162, 9.895], [10.532, 9.209, 10.367], [7.903, 2.742, 11.076], [1.529, 1.726, 11.244], [3.788, 9.513, 8.103], [1.086, 4.467, 8.012], [6.609, 2.054, 5.451], [2.963, 7.455, 6.133], [1.898, 0.193, 11.326], [4.731, 3.863, 5.826], [5.657, 2.133, 12.162], [4.68, 5.015, 9.698], [4.02, 1.155, 5.297], [2.955, 4.168, 12.043], [0.168, 7.952, 12.732], [8.337, 8.323, 9.643], [8.201, 5.135, 7.132], [9.337, 1.757, 5.703], [6.716, 5.608, 6.563], [10.436, 1.899, 11.617], [8.079, 3.522, 7.16], [2.84, 0.066, 7.335], [6.01, 0.874, 8.325], [5.708, 3.774, 9.985], [5.057, 2.26, 5.984], [9.622, 5.495, 6.362], [9.234, 2.021, 10.517], [6.329, 2.51, 10.75], [3.342, 8.028, 7.61], [1.396, 0.926, 5.256], [5.08, 5.308, 6.551], [1.214, 0.007, 16.041], [6.287, 6.956, 11.521], [7.493, 1.018, 7.647], [2.124, 1.304, 15.871], [0.498, 7.638, 17.8], [1.676, 6.366, 6.15], [3.3, 4.67, 10.53], [5.35, 6.711, 14.453], [9.822, 3.05, 9.415], [4.261, 6.503, 5.752], [3.607, 9.662, 9.682], [6.63, 3.501, 14.159], [0.707, 5.04, 6.499], [8.958, 9.559, 10.556], [0.707, 1.94, 7.528], [2.468, 2.629, 12.171], [5.08, 1.998, 7.596], [6.302, 8.504, 11.497], [9.144, 4.604, 22.083], [5.632, 10.051, 19.954], [5.87, 1.965, 19.281], [3.892, 2.017, 23.188], [7.392, 2.018, 23.19], [8.166, 10.452, 14.671], [5.641, 5.966, 23.563], [2.159, 8.813, 18.179], [2.117, 10.37, 19.78], [5.86, 7.34, 19.358], [2.116, 7.515, 19.827], [9.702, 6.72, 16.472], [0.388, 8.74, 21.807], [9.145, 3.162, 23.612], [3.892, 8.74, 21.804], [5.652, 4.914, 20.029], [9.139, 4.728, 19.863], [3.896, 6.018, 21.605], [9.168, 7.298, 19.967], [8.654, 9.632, 12.157], [7.386, 8.738, 21.805], [9.137, 9.852, 22.09], [7.39, 6.02, 21.605], [9.138, 0.718, 23.563], [5.471, 3.179, 16.514], [0.356, 6.416, 19.55], [5.64, 9.856, 22.093], [7.397, 3.49, 21.797], [2.141, 3.159, 23.606], [0.173, 0.822, 19.397], [3.529, 2.498, 18.323], [5.393, 3.733, 18.438], [9.11, 7.821, 14.841], [0.393, 6.02, 21.603], [5.645, 4.606, 22.082], [5.641, 0.721, 23.569], [0.389, 7.263, 23.193], [8.12, 7.006, 17.557], [3.891, 7.264, 23.193], [5.783, 0.528, 15.844], [9.136, 8.408, 23.617], [6.101, 5.806, 15.586], [9.203, 3.59, 18.163], [3.925, -0.023, 17.703], [7.557, 6.29, 19.415], [0.391, 2.017, 23.187], [2.14, 5.964, 23.559], [3.895, 3.488, 21.795], [2.14, 0.717, 23.56], [0.388, 0.769, 21.604], [0.168, 5.091, 17.744], [7.414, 0.547, 19.512], [7.387, 7.264, 23.194], [1.971, 4.854, 19.881], [2.057, 3.985, 18.042], [2.14, 9.851, 22.088], [4.081, 1.624, 16.258], [4.025, 6.521, 19.496], [3.874, 5.065, 18.112], [9.182, 10.095, 19.979], [0.628, 2.61, 18.507], [7.635, 10.38, 17.63], [3.898, 0.769, 21.606], [2.14, 8.407, 23.616], [4.101, 0.802, 19.461], [8.858, 1.983, 19.287], [7.388, 0.77, 21.606], [0.393, 3.489, 21.793], [5.638, 8.411, 23.622], [2.144, 4.603, 22.082], [9.141, 5.966, 23.561], [5.643, 3.164, 23.608], [7.091, 4.273, 15.803], [7.518, 0.865, 16.122], [4.33, 1.987, 14.315], [0.338, 10.197, 14.685], [2.127, 9.167, 16.142], [9.414, 9.324, 13.886], [5.872, 8.578, 17.151], [4.303, 4.22, 12.958], [3.73, 7.729, 17.889], [2.397, 8.332, 13.972], [0.911, 6.24, 15.094], [7.278, 4.505, 17.948], [5.975, 10.084, 13.177], [2.426, 3.999, 16.022], [8.786, 5.02, 15.576], [8.238, 2.536, 16.535], [9.556, 5.771, 13.218], [5.436, 8.265, 14.766], [0.5, -0.003, 17.542], [2.293, 5.215, 14.723]]}, "run_times": ["melt and quench of 2 cells with the learned potential PET-MAD, 64 runs (164 atoms): 2,207 to 5,026 s each on 4 vCPUs (AMD EPYC, Intel Xeon).", "r²SCAN relaxation, 128 runs (164 atoms): 118 to 1,129 s each on 16 vCPUs (AMD EPYC, Intel Xeon).", "HSE06 single point, 4 runs (164 atoms): 443 to 894 s each on 16 vCPUs (AMD EPYC, Intel Xeon)."]}